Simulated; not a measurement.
{"formula": "MnRu4Ga3", "space_group": "I4/mmm", "property": "electric field gradients and quadrupole couplings", "method": {"name": "r²SCAN", "program": "dft", "known_error": "In our tests on 74 crystals, none a known magnet or with a U, 83 quadrupole couplings lay typically 10% from the measured ones, but small ones can be far off, and in four salts with nearly degenerate d orbitals Fe's Mössbauer splittings were mostly 1.6 to 3 times too large."}, "notes": ["The gradients are for atoms at rest. Vzz is the tensor's principal value of largest size. A coupling is the size of eQVzz/h, for the isotope's tabulated quadrupole moment Q (Stone, IAEA, INDC(NDS)-0833, 2021). A site's number counts its element's sites in the structure's order.", "The remaining notes are on the crystal's structure and ground state.", "r²SCAN can give a metal moments that are too large, or that the real one lacks, and can choose the wrong order."], "caution": "Some of these results are doubtful; see the notes after them.", "structure": {"cell": {"a": 4.226, "c": 11.978}, "sites": [["Mn", "2a", 0, 0, 0], ["Ru", "8g", 0, 0.5, 0.1249], ["Ga", "2b", 0, 0, 0.5], ["Ga", "4e", 0, 0, 0.2496]], "relaxed_in": "r²SCAN", "starting_structure": "a calculated one from the Alexandria database"}, "values": {"sites": {"Mn": {"Vzz_1e21_V_per_m2": -0.16, "asymmetry": 0.95, "isotope": "55Mn", "quadrupole_coupling_size_MHz": 1.31, "highest_NQR_line_MHz": 0.348}, "Ru": {"Vzz_1e21_V_per_m2": 1.63, "asymmetry": 0.34, "isotope": "101Ru", "quadrupole_coupling_size_MHz": 18.2, "highest_NQR_line_MHz": 5.33}, "Ga1": {"Vzz_1e21_V_per_m2": 1.89, "asymmetry": 0.01, "Vzz_axis": "along c", "isotope": "69Ga", "quadrupole_coupling_size_MHz": 7.83, "highest_NQR_line_MHz": 3.91}, "Ga2": {"Vzz_1e21_V_per_m2": -1.25, "asymmetry": 0.15, "Vzz_axis": "along c", "isotope": "69Ga", "quadrupole_coupling_size_MHz": 5.16, "highest_NQR_line_MHz": 2.59}}}, "ground_state": {"method": "r²SCAN", "program": "dft", "energy_above_hull_meV_per_atom": 0, "magnetic_order": "antiferromagnetic"}, "notes_on_the_results": {"notes": ["By Löwdin's projections, Ga1's p orbital along the axis of Vzz holds 0.72 electrons, and the two across it 0.82 each on average; Ga2's p orbital along the axis of Vzz holds 0.80 electrons, and the two across it 0.73 each on average. These counts move charge from anions to cations, so they compare only between sites with like neighbours, and to about 0.03 electron. In our tests an imbalance of under 0.2 electron followed the gradient poorly.", "At Mn and Ru, a coarser mesh of k-points may change the gradient by up to a quarter, or by 0.04 × 10²¹ V/m² where it is small.", "The gradients are those of the magnetic state, whose order, uneven filling of the orbitals or slight distortion can give a site a gradient or an asymmetry that the structure's symmetry forbids. Where it makes a site's atoms differ, the largest is given. Vzz runs from +1.53 to +1.63 at Ru. An NQR line leaves out the hyperfine field of that order, which would split it.", "Where the asymmetry is near 1, Vzz's sign and axis say little."]}, "run_times": {"this_property": ["r²SCAN single point with electric field gradients, 2 runs (32 atoms, spin-polarised): 58 s (144 k-points) and 1.8 min (288 k-points) on 16 vCPUs (AMD EPYC).", "r²SCAN single point (32 atoms, 288 k-points, spin-polarised): 2.6 min on 16 vCPUs (AMD EPYC).", "Together these used 86 vCPU-minutes."]}}